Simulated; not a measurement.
{"formula": "C7H12N6", "space_group": "P-1", "property": "Bader charges", "method": {"name": "r²SCAN+rVV10, with Bader's analysis of the density", "program": "our DFT code", "known_error": "In our tests on over 100 crystals, our DFT code's and VASP's mean charges of an element differed by 0.01 e in the median, and by about 0.3 e at most, in perchlorates, where our DFT code's match a calculation with all the electrons."}, "notes": ["Sites are numbered by element in the order of the structure's list, and are given only where an element's atoms differ by 0.05 e or more.", "A Bader charge is not an oxidation state: in a salt it's usually smaller, and in an alloy it also counts how the atoms share the space.", "Our own script averages the atoms' charges, and gives any maximum of the density on a bond between two like atoms of a non-metal or metalloid to those atoms.", "The remaining notes are on the crystal's structure and ground state.", "In a crystal of molecules, the gap in r²SCAN+rVV10 was typically 35 to 45% narrower than by G₀W₀ in our tests."], "values": {"mean_charges_e": {"C": 0.48, "H": 0.21, "N": -0.98}, "charges_of_unlike_sites_e": {"C1": -0.01, "C2": 0.58, "C3": 0.59, "C4": 0.66, "C5": 1.63, "C6": -0.04, "C7": -0.05, "H1": 0.46, "H2": 0.08, "H3": 0.39, "H4": 0.07, "H5": 0.42, "H6": 0.03, "H7": 0.4, "H8": 0.04, "H9": 0.05, "H10": 0.05, "H11": 0.03, "H12": 0.49, "N1": -1.31, "N2": -0.81, "N3": -0.76, "N4": -1.32, "N5": -0.72, "N6": -0.94}, "mean_basin_volumes_Å3": {"C": 8.0, "H": 4.8, "N": 13.8}}, "structure": {"cell": {"a": 6.787, "b": 7.487, "c": 8.459, "alpha": 66.14, "beta": 86.87, "gamma": 87.77}, "sites": [["C", "2i", 0.0301, 0.2789, 0.3346], ["C", "2i", 0.0756, 0.2124, 0.5101], ["C", "2i", 0.1518, 0.6227, 0.7074], ["C", "2i", 0.1533, 0.2423, 0.2018], ["C", "2i", 0.2188, 0.6627, 0.4297], ["C", "2i", 0.2575, 0.0971, 0.5854], ["C", "2i", 0.3737, 0.2422, 0.1994], ["H", "2i", 0.0932, 0.1833, 0.8634], ["H", "2i", 0.1963, 0.5683, 0.8404], ["H", "2i", 0.2041, 0.64, 0.1138], ["H", "2i", 0.2234, 1.0018, 0.7203], ["H", "2i", 0.2691, 0.855, 0.0931], ["H", "2i", 0.3124, 0.009, 0.5163], ["H", "2i", 0.3102, 0.2213, 0.9363], ["H", "2i", 0.3756, 0.1947, 0.5816], ["H", "2i", 0.4337, 0.3414, 0.0726], ["H", "2i", 0.4299, 0.2856, 0.2958], ["H", "2i", 0.4351, 0.0978, 0.2179], ["H", "2i", 0.4775, 0.5616, 0.3513], ["N", "2i", 0.0475, 0.7559, 0.3747], ["N", "2i", 0.0613, 0.2096, 0.0865], ["N", "2i", 0.1727, 0.1631, 0.9683], ["N", "2i", 0.2771, 0.5925, 0.5946], ["N", "2i", 0.3169, 0.7124, 0.1353], ["N", "2i", 0.3489, 0.6398, 0.3125]], "relaxed_in": "r²SCAN+rVV10", "starting_structure": "a measured one from the Crystallography Open Database"}, "ground_state": {"method": "r²SCAN+rVV10", "program": "our DFT code", "energy_above_hull_meV_per_atom": 202, "magnetic_order": "none"}, "notes_on_the_results": {"notes": ["The remaining notes are on the crystal's structure and ground state.", "Its volume ends 8% smaller than in the measured structure from which it began. The calculation leaves out thermal and zero-point expansion."]}, "run_times": {"this_property": ["Our DFT code, r²SCAN+rVV10 single point with Bader charges (50 atoms, 120 k-points): 26 s on 16 vCPUs (AMD EPYC)."]}}